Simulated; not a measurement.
{"formula": "Na3Ag2Br5", "space_group": "I4/mmm", "property": "band gap", "method": {"name": "HSE06, without phonons or spin–orbit coupling, but for the values that name the coupling", "program": "dft", "known_error": "In our tests on 80 compounds of Cu or Ag, HSE06 missed the measured gap by 0.35 eV on average, and was usually too narrow."}, "notes": ["HSE06's band edges were sought on its k-mesh, at points where the ground state's bands lie at or near their edges, and where its own levels pointed to a narrower gap. So a place that symmetry doesn't fix is usually taken from those bands, and is only rough.", "Coordinates of k are in the reciprocal axes of the conventional cell."], "values": {"band_gap_eV": 2.73, "gap_type": "indirect", "valence_top_at": "zone-boundary point k = (0.5, 0, 0.5)", "conduction_bottom_at": "Γ", "least_direct_gap_eV": 4.06, "least_direct_gap_at": "near k = (0.07, 0.07, 0)", "band_gap_with_spin_orbit_eV": 2.71}, "structure": {"cell": {"a": 4.114, "c": 29.094}, "sites": [["Na", "2a", 0, 0, 0], ["Na", "4e", 0, 0, 0.1992], ["Ag", "4e", 0, 0, 0.4009], ["Br", "2b", 0, 0, 0.5], ["Br", "4e", 0, 0, 0.0995], ["Br", "4e", 0, 0, 0.3013]], "relaxed_in": "r²SCAN+rVV10", "starting_structure": "a calculated one, made by putting other elements into a structure from the Materials Project or the Crystallography Open Database and relaxing it with the learned potential PET-OMat"}, "ground_state": {"method": "r²SCAN+rVV10", "program": "dft", "energy_above_hull_meV_per_atom": 8, "band_gap_eV": 1.94, "magnetic_order": "none"}, "notes_on_the_results": {"notes": ["The gap with spin–orbit coupling is HSE06's, less the 0.02 eV that the coupling takes from the gap in r²SCAN on this structure."]}, "run_times": {"this_property": ["HSE06 single point with band energies (10 atoms, 49 k-points, bands at 4 k-points): 24 s on 16 vCPUs (Intel Xeon).", "r²SCAN single point, 2 runs (10 atoms): 5 s (49 k-points) and 12 s (243 k-points) on 4 vCPUs.", "r²SCAN single point with band energies, 2 runs (10 atoms, 49 k-points): 8 s (bands at 15 k-points) and 9 s (bands at 34 k-points) on 4 vCPUs.", "r²SCAN+SOC single point with band energies (10 atoms, 49 k-points, with a search for the band edges over many further k-points): 12 s on 16 vCPUs (Intel Xeon).", "Together these used 12 vCPU-minutes.", "Of these, the runs added for a study of the band edges with spin–orbit coupling (methods run: r²SCAN, r²SCAN+SOC) used 5.5 vCPU-minutes.", "A calculation may also rest on runs that weren't added for it."]}}